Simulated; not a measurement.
{"material": "amorphous Sb₂₅Ge₇Te₆₈", "nominal_atomic_percent": {"Ge": 7.0, "Sb": 25.0, "Te": 68.0}, "how_its_cells_were_made": "A learned potential (a NEP) cooled 6 melts of about 98 atoms (starting temperature 1200 K) at 0.7 to 2.1 K/ps, under 0.3 GPa, and another, PET-MAD, annealed them. VASP, in r²SCAN+rVV10 without spin, then relaxed each glass's atoms and volume at 0 K. The melts were cooled under a load, which was chosen to bring six trial glasses near their measured densities. So fast a quench leaves more disorder than a real glass has, and the composition may really crystallise or unmix.", "cell": "Number 2 of 4. One cell's values scatter about the glass's.", "atoms_in_the_cell": {"Ge": 7, "Sb": 24, "Te": 66}, "structure": {"method": "A learned potential's quench, last relaxed in r²SCAN+rVV10 by our DFT code.", "cubic_cell_side_angstrom": 15.123, "positions_angstrom": {"Ge": [[5.19, 3.86, 9.92], [3.53, 14.88, 13.99], [3.8, 6.13, 6.79], [3.3, 9.42, 5.03], [8.91, 3.42, 10.22], [0.64, 3.24, 6.9], [11.13, 7.49, 15.07]], "Sb": [[3.73, 8.29, 9.8], [9.64, 5.14, 3.61], [14.38, 11.82, 10.48], [3.68, 2.86, 2.21], [6.89, 2.99, 5.7], [8.05, 7.59, 12.54], [12.61, 2.97, 10.18], [15.04, 8.19, 11.78], [12.29, 11.01, 7.1], [7.55, 0.37, 2.9], [3.64, 13.2, 2.94], [3.95, 6.21, 13.1], [8.5, 11.67, 5.63], [6.85, 1.65, 13.79], [0.29, 4.88, 0.75], [13.29, 7.24, 5.55], [11.31, 9.66, 11.44], [1.08, 0.02, 0.07], [14.22, 11.77, 2.13], [3.37, 7.22, 1.97], [7.12, 10.63, 10.18], [12.05, 3.45, 6.17], [12.18, 2.84, 14.23], [10.14, 13.46, 0.5]], "Te": [[5.29, 8.67, 12.58], [4.95, 7.19, 4.69], [1.88, 7.47, 14.55], [7.22, 3.76, 2.92], [7.25, 7.53, 0.8], [5.31, 10.66, 3.6], [0.98, 14.1, 11.33], [12.67, 14.13, 1.72], [1.89, 0.7, 2.77], [7.99, 14.36, 12.76], [13.75, 0.92, 12.64], [13.54, 10.05, 13.39], [0.52, 0.91, 8.01], [5.76, 6.13, 8.49], [10.8, 5.03, 9.32], [8.71, 8.22, 9.83], [13.91, 4.75, 12.86], [10.57, 7.84, 6.18], [13.42, 8.08, 1.01], [2.43, 3.26, 14.79], [1.87, 5.02, 3.19], [11.01, 12.95, 5.45], [8.8, 12.22, 8.56], [5.41, 9.7, 0.92], [5.2, 15.01, 4.67], [10.39, 1.72, 11.48], [9.28, 8.1, 3.77], [10.89, 2.08, 3.92], [3.4, 0.75, 8.4], [5.48, 5.34, 0.22], [11.67, 12.99, 10.82], [6.69, 13.59, 6.72], [1.56, 5.38, 9.99], [9.59, 1.1, 0.57], [1.9, 7.76, 7.57], [14.79, 13.52, 4.26], [14.5, 5.06, 8.31], [4.38, 1.55, 12.26], [13.41, 8.78, 9.49], [1.01, 3.31, 11.83], [14.52, 12.6, 7.78], [9.88, 5.3, 0.52], [5.29, 0.46, 0.79], [8.19, 12.72, 2.59], [4.29, 12.46, 13.28], [3.19, 3.58, 6.45], [14.45, 3.08, 4.7], [8.94, 0.86, 5.51], [13.94, 9.9, 5.08], [5.07, 10.27, 8.29], [1.49, 9.03, 3.04], [2.07, 12.48, 5.21], [7.18, 4.59, 11.79], [9.73, 9.64, 0.69], [13.77, 2.56, 1.43], [5.79, 13.52, 11.25], [8.68, 4.97, 6.38], [12.47, 1.22, 7.84], [13.06, 6.11, 2.99], [7.07, 2.12, 8.85], [2.88, 13.35, 9.43], [12.48, 13.67, 13.39], [11.16, 6.95, 12.51], [8.84, 10.41, 13.27], [1.88, 10.13, 11.15], [1.43, 12.33, 0.54]]}}, "density": {"method": "The volume that VASP's r²SCAN+rVV10 gave after the learned potential's quench.", "known_error": "It was about 4% under the measured density in 32 chalcogenide glasses and films.", "g_per_cm3": 5.69}, "thermal_conductivity": {"method": "Calculated by the harmonic theory of Allen and Feldman, in r²SCAN+rVV10 without spin, by our plane-wave PAW DFT code. That relaxed the cell's atoms again at its volume, to 0.003 eV/Å, and found its force constants by perturbation theory, at 300 eV and Γ. They were interpolated to 4×4×4 wavevectors, with the long-ranged forces of the Born charges. A mode's diffusivity sums its couplings to the others by the heat flux, and we gave that sum's delta function a Gaussian's standard deviation of 0.27 meV, which is four spacings of the lower half of the modes. The modes have Bose–Einstein statistics, and the structure is frozen at every temperature. Anharmonicity, the long free paths of sound waves, any electrons' heat and a film's interfaces are left out.", "known_error": "It usually reads low, and it failed its check on changes. For about 35 chalcogenide glasses and films at room temperature, it gave a median of about 0.75 of the measured value, and 0.6 to 1.15 for eight in ten. Most bulk selenides read about 0.7, as did Ge₂Sb₂Te₅, the best-measured film, while one laboratory's films and two Te-rich glasses mostly read high. It followed the changes among bulk Ge–Ga–Se glasses, but among like tellurides it did worse than assuming none. Other temperatures are unchecked, and many such glasses soften or crystallise below 600 K.", "cautions": ["Some of these results are doubtful; see the notes after them."], "at_300_k_w_per_m_k": 0.144, "along_x_y_and_z_at_300_k_w_per_m_k": [0.154, 0.123, 0.156], "by_temperature_w_per_m_k": {"100 K": 0.135, "150 K": 0.141, "200 K": 0.143, "250 K": 0.144, "300 K": 0.144, "400 K": 0.145, "500 K": 0.145, "600 K": 0.145}, "notes_on_the_results": {"cautions": ["In this cell, some interpolated modes away from Γ are imaginary, and are left out."]}}, "dielectric_response": {"method": "Perturbation theory in r²SCAN+rVV10 by our DFT code, on one shifted k-point, with the ions' part from the harmonic modes at Γ. One soft mode can dominate that part in a cell.", "known_error": "These weren't checked against measurements, and defect levels in a quenched cell's gap can inflate them. In 99 chalcogenide cells the electronic constant was a median 6% above that of a method in VASP, and the static one 9%. In this cell, the program warned that the k-points may be too few for this response.", "electronic_dielectric_constant": 17.5, "static_dielectric_constant": 35.1, "mean_born_charges_e": {"Ge": 2.13, "Sb": 3.37, "Te": -1.45}}, "notes_on_the_results": {"remarks": ["1 of the 6 melts showed Bragg peaks at first, and ended amorphous only when cooled again, faster.", "2 of the 6 melts ended with crystallites or stacked layers, and are left out."]}, "run_times": ["r²SCAN+rVV10 relaxation, perturbation theory with a field and Allen–Feldman sums in our DFT code (97 atoms): 4,002 s on 16 vCPUs (AMD EPYC)."]}